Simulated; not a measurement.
{"formula": "YCu8Zn3", "space_group": "P3m1", "property": "electric field gradients and quadrupole couplings", "method": {"name": "r²SCAN", "program": "dft", "known_error": "In our tests on 74 crystals, 83 quadrupole couplings of various elements lay typically 10% from the measured ones, and within 25% four times in five, though small ones can be far off."}, "notes": ["The gradients are for atoms at rest. Vzz is the tensor's principal value of largest size. A coupling is the size of eQVzz/h, for the isotope's tabulated quadrupole moment Q (Stone, IAEA, INDC(NDS)-0833, 2021). A site's number counts its element's sites in the structure's order."], "caution": "Some of these results are doubtful; see the notes after them.", "structure": {"cell": {"a": 4.866, "c": 8.022}, "sites": [["Y", "1a", 0, 0, 0], ["Cu", "1b", "1/3", "2/3", 0.0656], ["Cu", "1b", "1/3", "2/3", 0.5654], ["Cu", "3d", 0.1652, 0.8348, 0.322], ["Cu", "3d", 0.5031, 0.4969, 0.8029], ["Zn", "1a", 0, 0, 0.6075], ["Zn", "1c", "2/3", "1/3", 0.174], ["Zn", "1c", "2/3", "1/3", 0.5131]], "relaxed_in": "r²SCAN", "starting_structure": "a calculated one from the Alexandria database"}, "values": {"sites": {"Y": {"Vzz_1e21_V_per_m2": -4.03, "asymmetry": 0.0}, "Cu1": {"Vzz_1e21_V_per_m2": -5.74, "asymmetry": 0.0, "Vzz_axis": "along c", "isotope": "63Cu", "quadrupole_coupling_size_MHz": 30.5, "highest_NQR_line_MHz": 15.3}, "Cu2": {"Vzz_1e21_V_per_m2": -4.55, "asymmetry": 0.0, "Vzz_axis": "along c", "isotope": "63Cu", "quadrupole_coupling_size_MHz": 24.2, "highest_NQR_line_MHz": 12.1}, "Cu3": {"Vzz_1e21_V_per_m2": -5.37, "asymmetry": 0.1, "Vzz_axis": "at right angles to c", "isotope": "63Cu", "quadrupole_coupling_size_MHz": 28.6, "highest_NQR_line_MHz": 14.3}, "Cu4": {"Vzz_1e21_V_per_m2": -5.3, "asymmetry": 0.19, "Vzz_axis": "at right angles to c", "isotope": "63Cu", "quadrupole_coupling_size_MHz": 28.2, "highest_NQR_line_MHz": 14.2}, "Zn1": {"Vzz_1e21_V_per_m2": -2.45, "asymmetry": 0.0, "isotope": "67Zn", "quadrupole_coupling_size_MHz": 7.22, "highest_NQR_line_MHz": 2.16}, "Zn2": {"Vzz_1e21_V_per_m2": 2.53, "asymmetry": 0.0, "isotope": "67Zn", "quadrupole_coupling_size_MHz": 7.47, "highest_NQR_line_MHz": 2.24}, "Zn3": {"Vzz_1e21_V_per_m2": -1.38, "asymmetry": 0.0, "isotope": "67Zn", "quadrupole_coupling_size_MHz": 4.08, "highest_NQR_line_MHz": 1.23}}}, "ground_state": {"method": "r²SCAN", "program": "dft", "energy_above_hull_meV_per_atom": 99, "magnetic_order": "none"}, "notes_on_the_results": {"notes": ["By Löwdin's projections, Cu1's d orbitals hold 9.76 electrons, and dxy + dx²−y² − (dxz + dyz)/2 − dz² is 0.00, with z along the axis of Vzz; Cu3's d orbitals hold 9.79 electrons, and dxy + dx²−y² − (dxz + dyz)/2 − dz² is +0.01, with z along the axis of Vzz; Cu4's d orbitals hold 9.77 electrons, and dxy + dx²−y² − (dxz + dyz)/2 − dz² is +0.01, with z along the axis of Vzz. These counts move charge from anions to cations, so they compare only between sites with like neighbours, and to about 0.03 electron. A positive imbalance makes Vzz more positive, but uneven p orbitals, which aren't counted, often outweigh it.", "At Y, Zn1, Zn2 and Zn3, a coarser mesh of k-points may change the gradient by up to a quarter, or by 0.04 × 10²¹ V/m² where it is small."]}, "run_times": {"this_property": ["r²SCAN single point with electric field gradients (12 atoms, 1,352 k-points): 55 s on 16 vCPUs (Intel Xeon).", "r²SCAN single point with electric field gradients (12 atoms, 600 k-points): 2.0 min on 4 vCPUs (Intel Xeon).", "r²SCAN single point (12 atoms, 700 k-points): 2.3 min on 4 vCPUs (Intel Xeon).", "Together these used 32 vCPU-minutes."]}}